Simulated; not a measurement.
{"formula": "Ba4YMg5", "space_group": "P4/mmm", "property": "orbital make-up of the electronic states", "method": {"name": "r²SCAN, with Löwdin's projections of the states", "program": "our DFT code", "known_error": "In our tests on 61 crystals, our DFT code and VASP agreed within 0.05 eV on a centre and 1 point on a share nine times in ten, but another choice of orbitals often changes a share by 10 to 60% of itself, and typically moves a centre by 0.1 eV, or by 0.3 for an early metal's d and 0.7 for a metal's p."}, "notes": ["Our DFT code projects the states on free atoms' orbitals, made orthogonal by Löwdin's method, and our own script averages over energy, so counts and shares are approximate.", "A shell's centre is the mean energy of the middle 80% of its filled states, over all its element's atoms, and its marks are the means around their 10% and 90% points. Its count includes its share of the bonds, so a formally empty shell has one too.", "Energies are from the Fermi level, and states are counted down to −17 eV. A shell may have gaps between its marks, so its centre is a mean and needn't be a level. Weight in a distant band can pull a mark far out, and the centre too.", "Densities of states are of both spins, and are converged to about 5%, except beside narrow peaks and in dips. Those at the Fermi level are averaged over about 0.1 eV, so beside a steep edge they take in its tail.", "The rest of the states lies in shells that aren't named, such as most elements' outer s, or in no orbital, as between the atoms. Most metals' empty p shells aren't projected on, so their neighbours' counts and shares take in part of that weight.", "The empty d shell of Ba is projected on for the shares, and not for the counts.", "The d shells of Ba and Y are wide enough to take in part of the neighbours' states, so their weight in the filled states and at the Fermi level can be too high.", "These states are calculated without spin–orbit coupling, which would split Ba 5p."], "caution": "The crystal's structure or ground state is in some doubt; see the notes after the results.", "structure": {"cell": {"a": 4.176, "c": 22.024}, "sites": [["Ba", "2g", 0, 0, 0.1833], ["Ba", "2g", 0, 0, 0.395], ["Y", "1a", 0, 0, 0], ["Mg", "1d", 0.5, 0.5, 0.5], ["Mg", "2h", 0.5, 0.5, 0.074], ["Mg", "2h", 0.5, 0.5, 0.2899]], "relaxed_in": "r²SCAN", "starting_structure": "a calculated one from the Alexandria database"}, "values": {"filled_shells": {"Ba 5p": {"electrons_per_atom": 6.0, "centre_eV": -14.19, "lower_mark_eV": -14.4, "upper_mark_eV": -14.0}, "Y 4d": {"electrons_per_atom": 2.5, "centre_eV": -0.97, "lower_mark_eV": -2.5, "upper_mark_eV": -0.2}}, "states_at_the_fermi_level_per_eV_per_atom": 0.8, "mean_states_per_eV_per_atom_in_ranges_from_the_fermi_level": {"−1.5 to 0 eV": 0.7, "−0.3 to 0 eV": 0.97, "0 to 0.3 eV": 0.8, "0 to 1.5 eV": 0.84}, "shares_at_the_fermi_level_percent": {"Ba 5d": 51, "Y 4d": 18, "the rest": 31}, "states_at_the_fermi_level_per_eV_per_atom_of_its_element": {"Ba 5d": 1.02, "Y 4d": 1.42}}, "ground_state": {"method": "r²SCAN", "program": "our DFT code", "energy_above_hull_meV_per_atom": 41, "magnetic_order": "ferromagnetic", "kind_of_order_is_decided_in_this_method": false}, "notes_on_the_results": {"notes": ["Within 1.5 eV of the Fermi level the density of states, per eV and atom and averaged over about 0.1 eV, is highest (1.23) at the upper end of that range. Within 1.5 eV of the Fermi level it is lowest (0.23) at the lower end of that range.", "The remaining notes are on the crystal's structure and ground state.", "The magnetic order is undecided, since no order with opposed spins was tried. DFT often gives a metal weak moments that the real one lacks, so this one's may not be real."]}, "run_times": {"this_property": ["Our DFT code, r²SCAN single point with density of states, 4 runs (10 atoms, 768-point k-mesh for the density of states, spin-polarised): from 47 s (243 k-points) to 64 s (507 k-points) on 16 vCPUs (AMD EPYC), summing to 3.7 min.", "Of these, the runs added for the analysis of the shells (methods run: r²SCAN) used 29 vCPU-minutes.", "Of these, the runs added for the analysis of the Fermi level (methods run: r²SCAN) used 30 vCPU-minutes.", "A calculation may also rest on runs that weren't added for it."]}}